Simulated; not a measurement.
{"formula": "Tl3Cr2NpSe6", "space_group": "C2/m", "property": "relaxed structure and formation energy", "method": {"name": "r²SCAN+rVV10", "program": "dft", "known_error": "On compounds of Pa to Cm in our tests, with or without rVV10, it missed over 50 measured formation enthalpies by 0.07 to 0.08 eV per atom and 147 volumes by 2.2% on average."}, "notes": ["A learned potential took the relaxation's first steps, and DFT finished it. No distortion of lower symmetry was looked for, except any that an order of spins or orbitals brings, so the crystal may be unstable against one.", "The values with spin–orbit coupling rest on a further run, with no atom moved and the spins started along c. All the others leave it out. With Pa to Cm we haven't tested the coupling's effect on the formation energy against measurement, and it can differ much between functionals and between programs.", "The hull is built from a list of measured and predicted phases of these elements, in the same method. Most of those were relaxed by a learned potential and then loosely by DFT, which in a few left the potential's cell as it was.", "In our tests the cohesive energies of 22 transition metals missed by 0.4 eV per atom on average, and a compound carries its elements' errors in proportion.", "In our tests the cohesive energies of Th to Cm missed by up to 1 eV per atom.", "Without spin–orbit coupling, which lowers free atoms of Tl, Pb, Bi and Po, the cohesive energy is too high.", "The states at the Fermi level are averaged over about 0.1 eV.", "A label such as Tl1 counts that element's sites, in the structure's order.", "Our list of phases has no other structure of this formula, so none was compared.", "A partly filled 5f shell has several states in r²SCAN, and a calculation can end in one that is up to 0.1 eV per atom above the lowest, with another gap and another ranking of the magnetic orders.", "The moments on neptunium are the spins alone, without the orbital moment, which opposes the spin and is usually as large or larger. The real moments on neptunium, and their order, may be quite different, or they may vanish.", "Neptunium has no stable isotope, so this crystal is radioactive.", "Without a U, r²SCAN+rVV10 can turn an insulating sulfide or selenide with moments into a metal, as r²SCAN did GaV₄S₈ in our tests, though most such metals had no gap in HSE06 either.", "r²SCAN+rVV10 can give a metal moments that are too large, or that the real one lacks, and can choose the wrong order."], "caution": "Some of these results are doubtful; see the notes after them.", "values": {"formation_energy_eV_per_atom": -0.899, "energy_above_hull_meV_per_atom": 36, "cohesive_energy_eV_per_atom": 3.87, "band_gap_eV": 0.0, "states_at_fermi_level_per_eV_per_atom": 0.18, "unenhanced_sommerfeld_coefficient_mJ_per_K2_per_mol_of_atoms": 0.43, "density_g_per_cm3": 7.86, "volume_Å3_per_atom": 25.15, "magnetic_order": "ferromagnetic", "kind_of_order_is_decided_in_this_method": false, "net_moment_μB_per_formula_unit": 10.0, "formation_energy_with_spin_orbit_eV_per_atom": -0.856, "band_gap_with_spin_orbit_eV": 0.0, "states_at_fermi_level_with_spin_orbit_per_eV_per_atom": 0.35, "dimensions_of_bonding": 3, "is_polar": false, "nearest_neighbours_Å": {"Cr–Se": 2.58, "Np–Se": 2.84, "Tl–Se": 3.17}, "neighbours": {"Tl1": "6 Se (2 at 3.17 and 4 at 3.32 Å)", "Tl2": "6 Se (2 at 3.18, 2 at 3.29 and 2 at 3.35 Å) and 1 Tl at 3.60 Å", "Cr": "6 Se (2 at 2.58 and 4 at 2.62 Å) [CrSe₆ octahedron, angles 83 to 96°]", "Np": "6 Se (2 at 2.84 and 4 at 2.87 Å) [NpSe₆ octahedron, angles 84 to 96°]", "Se1": "2 Cr at 2.58 Å (97° apart), 1 Np at 2.84 Å and 3 Tl (1 at 3.17 and 2 at 3.29 Å)", "Se2": "2 Cr at 2.62 Å, 1 Np at 2.87 Å and 3 Tl (1 at 3.18, 1 at 3.32 and 1 at 3.35 Å)"}, "shortest_distances_of_other_pairs_Å": {"Cr–Np": 3.87, "Cr–Cr": 3.88}, "lowest_mixture_of_other_formulas": [{"formula": "TlCrSe2", "space_group": "P-3m1", "share_of_atoms": 0.667, "formation_energy_eV_per_atom": -0.72, "structure_is_by_analogy": true}, {"formula": "TlNpSe2", "space_group": "R-3m", "share_of_atoms": 0.333, "formation_energy_eV_per_atom": -1.367, "structure_is_from": "OQMD"}], "energy_above_that_mixture_meV_per_atom": 36}, "structure": {"cell": {"a": 6.735, "b": 11.619, "c": 8.04, "beta": 106.42}, "sites": [["Tl", "2a", 0, 0, 0], ["Tl", "4g", 0, 0.3451, 0], ["Cr", "4h", 0, 0.1669, 0.5], ["Np", "2d", 0, 0.5, 0.5], ["Se", "4i", 0.1986, 0, 0.6862], ["Se", "8j", 0.2476, 0.3181, 0.695]], "relaxed_in": "r²SCAN+rVV10", "before_relaxation": {"source": "a calculated one from the Alexandria database", "space_group": "C2/m", "cell": {"a": 6.719, "b": 11.614, "c": 8.238, "beta": 106.08}, "sites": [["Tl", "2a", 0, 0, 0], ["Tl", "4g", 0, 0.3405, 0], ["Cr", "4h", 0, 0.1667, 0.5], ["Np", "2d", 0, 0.5, 0.5], ["Se", "4i", 0.2001, 0, 0.6831], ["Se", "8j", 0.2441, 0.3191, 0.6877]]}}, "notes_on_the_results": {"notes": ["Through its 6 Se, each Tl shares edges with 6 Tl, 4 Cr and 2 Np, and corners with 4 Cr and 2 Np. Through its 6 Se, Cr shares edges with 6 Tl, 3 Cr and 3 Np, and corners with 6 Tl. Through its 6 Se, Np shares edges with 6 Tl and 6 Cr, and corners with 6 Tl.", "The formation energy is relative to hcp Tl, antiferromagnetic bcc Cr, α-Np and trigonal Se.", "The magnetic order is undecided, since the states that were compared may fill their orbitals differently.", "It has no gap, as the valence and conduction bands overlap, by at least 0.21 eV. r²SCAN puts the filled 5f levels of neptunium too high and the empty ones too low, which can close a gap, and then makes its magnetic order unreliable.", "With spin–orbit coupling it has no gap, as the valence and conduction bands, of both spins together, overlap by at least 0.18 eV. Without it there is none, as they overlap by at least 0.21 eV. The two overlaps come from different k-points, so a change in them needn't all be the coupling's."]}, "run_times": {"relaxation_and_ground_state": ["The learned potential PET-OMat, first guess at the structure, which DFT may not use (12 atoms): 13 s on 4 vCPUs (AMD EPYC).", "r²SCAN+rVV10 single point (12 atoms, 30 k-points, spin-polarised): 3.0 min on 4 vCPUs (Intel Xeon).", "r²SCAN+rVV10 single point, 17 runs (spin-polarised): from 58 s (12 atoms, 108 k-points, light settings) to 12 min (24 atoms, 75 k-points) on 16 vCPUs, summing to 59 min.", "r²SCAN+rVV10 single point (24 atoms, 72 k-points, spin-polarised): 9.6 min on 32 vCPUs (Intel Xeon).", "r²SCAN+rVV10 relaxation, 8 runs (spin-polarised): from 4.1 min (24 atoms, 30 k-points, 9 steps) to 14 min (24 atoms, 36 k-points, 8 steps) on 16 vCPUs, summing to 71 min.", "r²SCAN+rVV10 relaxation, 6 runs (24 atoms, spin-polarised): from 7.2 min (75 k-points, 2 steps) to 40 min (36 k-points, 8 steps) on 32 vCPUs (Intel Xeon), summing to 95 min.", "r²SCAN+rVV10 single point with band energies, 5 runs (12 atoms, 288 k-points, spin-polarised): from 78 s (bands at 64 k-points) to 4.2 min (bands at 226 k-points) on 16 vCPUs, summing to 14 min.", "r²SCAN+rVV10 single point with density of states (12 atoms, 63 k-points, 504-point k-mesh for the density of states, spin-polarised): 41 s on 16 vCPUs (AMD EPYC).", "r²SCAN+rVV10+SOC single point with density of states (12 atoms, 63 k-points, 504-point k-mesh for the density of states): 13 min on 16 vCPUs (Intel Xeon).", "r²SCAN+rVV10+SOC single point with band energies (12 atoms, 63 k-points, bands at 17 k-points): 4.9 min on 16 vCPUs (Intel Xeon).", "Together these used 99 vCPU-hours."]}}